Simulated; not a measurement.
{"formula": "Sc4C2Se", "space_group": "Cmcm", "property": "orbital make-up of the electronic states", "method": {"name": "r²SCAN, with Löwdin's projections of the states", "program": "our DFT code", "known_error": "In our tests on 61 crystals, our DFT code and VASP agreed within 0.05 eV on a centre and 1 point on a share nine times in ten, but another choice of orbitals often changes a share by 10 to 60% of itself, and typically moves a centre by 0.1 eV, or by 0.3 for an early metal's d and 0.7 for a metal's p."}, "notes": ["Our DFT code projects the states on free atoms' orbitals, made orthogonal by Löwdin's method, and our own script averages over energy, so counts and shares are approximate.", "A shell's centre is the mean energy of the middle 80% of its filled states, over all its element's atoms, and its marks are the means around their 10% and 90% points. Its count includes its share of the bonds, so a formally empty shell has one too.", "Energies are from the Fermi level, and states are counted down to −17 eV. A shell may have gaps between its marks, so its centre is a mean and needn't be a level. Weight in a distant band can pull a mark far out, and the centre too.", "Densities of states are of both spins, and are converged to about 5%, except beside narrow peaks and in dips. Those at the Fermi level are averaged over about 0.1 eV, so beside a steep edge they take in its tail.", "The rest of the states lies in shells that aren't named, such as most elements' outer s, or in no orbital, as between the atoms. Most metals' empty p shells aren't projected on, so their neighbours' counts and shares take in part of that weight.", "The d shell of Sc is wide enough to take in part of the neighbours' states, so its weight in the filled states and at the Fermi level can be too high.", "These states are calculated without spin–orbit coupling, which would split Se 4p."], "caution": "The crystal's structure or ground state is in some doubt; see the notes after the results.", "structure": {"cell": {"a": 3.461, "b": 11.291, "c": 11.551}, "sites": [["Sc", "4a", 0, 0, 0], ["Sc", "4c", 0, 0.4271, 0.25], ["Sc", "8f", 0, 0.2582, 0.6051], ["C", "8f", 0, 0.3657, 0.0612], ["Se", "4c", 0, 0.1092, 0.25]], "relaxed_in": "r²SCAN", "starting_structure": "a calculated one from the Alexandria database"}, "values": {"filled_shells": {"Sc 3d": {"electrons_per_atom": 1.8, "centre_eV": -2.58, "lower_mark_eV": null, "upper_mark_eV": -0.5}, "C 2p": {"electrons_per_atom": 3.5, "centre_eV": -2.35, "lower_mark_eV": -3.5, "upper_mark_eV": -1.5}, "Se 4p": {"electrons_per_atom": 4.7, "centre_eV": -5.06, "lower_mark_eV": -6.1, "upper_mark_eV": -3.1}}, "states_at_the_fermi_level_per_eV_per_atom": 0.37, "mean_states_per_eV_per_atom_in_ranges_from_the_fermi_level": {"−1.5 to 0 eV": 0.25, "−0.3 to 0 eV": 0.37, "0 to 0.3 eV": 0.42, "0 to 1.5 eV": 0.52}, "shares_at_the_fermi_level_percent": {"Sc 3d": 88, "C 2p": 4, "Se 4p": 1, "the rest": 7}, "states_at_the_fermi_level_per_eV_per_atom_of_its_element": {"Sc 3d": 0.56, "C 2p": 0.053, "Se 4p": 0.017}}, "ground_state": {"method": "r²SCAN", "program": "our DFT code", "energy_above_hull_meV_per_atom": 24, "magnetic_order": "antiferromagnetic"}, "notes_on_the_results": {"notes": ["Part of Sc 3d lies far down, among the s bands, which pull its lower mark down to −7.8 eV, so that isn't given as a value.", "Within 1.5 eV of the Fermi level the density of states, per eV and atom and averaged over about 0.1 eV, is highest (0.70) at the upper end of that range. Within 1.5 eV of the Fermi level it is lowest (0.009) at −0.60 eV.", "The remaining notes are on the crystal's structure and ground state.", "Only some starts reach its moments, and DFT often gives such a metal moments that the real one lacks, so this one's may not be real."]}, "run_times": {"this_property": ["Our DFT code, r²SCAN single point with density of states (28 atoms, 120 k-points, 684-point k-mesh for the density of states, spin-polarised): 4.0 min on 16 vCPUs (AMD EPYC)."]}}